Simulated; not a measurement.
{"formula": "C13H13CuKN2O3S", "space_group": "P-1", "property": "refractive index and optical absorption", "method": {"name": "r²SCAN+rVV10 by independent particles, moved to HSE06's gap, without excitons, local fields, phonons or spin–orbit coupling", "program": "dft", "known_error": "We have no test on magnets, and in our tests on 54 other crystals with direct gaps over 1.2 eV, it missed the refractive index measured below the gap by 3% on average."}, "notes": ["In a magnet one shift for all transitions is crude, and those within an ion's own shell, which colour many such crystals, are missing. Local fields would lower the index and the absorption most for light polarised perpendicular to its chains.", "The onsets share the error of HSE06's gap. In our tests on nine magnetic oxides of copper, HSE06's gap was always wider than the measured one, by 1.4 eV on average.", "Coordinates of k are in the reciprocal axes of the conventional cell.", "The remaining notes are on the crystal's structure and ground state.", "r²SCAN binds monovalent Cu in oxides too weakly against divalent Cu and the metal, by about 0.1 eV for each Cu atom in our test against measurement. So it makes Cu₂O unstable against CuO and Cu, though the real one is stable.", "Without a U, the gap in r²SCAN+rVV10 of a compound with moments on an open d shell can be several times too narrow.", "r²SCAN+rVV10 can choose the wrong magnetic order, or give one to a crystal that really has none."], "caution": "Some of these results are doubtful; see the notes after them.", "values": {"refractive_index_at_long_wavelengths": 1.78, "electronic_permittivity": 3.18, "refractive_index_at_589_nm": 1.83, "refractive_index_at_589_nm_by_polarisation": {"at 26° from c": 1.57, "at 36° from b": 1.85, "at 57° from b": 2.05}, "birefringence_at_long_wavelengths": 0.419, "birefringence_at_589_nm": 0.477, "abbe_number": 20, "onset_of_direct_absorption_at_1_per_μm_eV": 3.82, "onset_above_band_gap_eV": 0.76, "onset_of_direct_absorption_at_10_per_μm_eV": 3.99, "direct_absorption_at_589_nm_per_μm": 0, "efficiency_of_an_ideal_solar_cell_0.5_μm_thick_by_direct_absorption_percent": 0.9}, "structure": {"cell": {"a": 8.367, "b": 9.53, "c": 9.872, "alpha": 75.9, "beta": 72.57, "gamma": 69.68}, "sites": [["K", "2i", 0.1221, 0.1694, 0.4312], ["Cu", "2i", 0.3299, 0.4485, 0.4163], ["C", "2i", 0.0393, 0.4315, 0.6691], ["C", "2i", 0.0352, 0.9254, 0.8373], ["C", "2i", 0.1035, 0.7728, 0.8311], ["C", "2i", 0.1418, 0.0195, 0.7664], ["C", "2i", 0.2773, 0.709, 0.7564], ["C", "2i", 0.2909, 0.7523, 0.3897], ["C", "2i", 0.3129, 0.9615, 0.6929], ["C", "2i", 0.3293, 0.2221, 0.9465], ["C", "2i", 0.3314, 0.5494, 0.7557], ["C", "2i", 0.3752, 0.7634, 0.0602], ["C", "2i", 0.3875, 0.8043, 0.686], ["C", "2i", 0.4744, 0.6951, 0.2942], ["C", "2i", 0.4844, 0.7921, 0.1433], ["O", "2i", 0.2098, 0.6537, 0.4559], ["O", "2i", 0.2267, 0.8881, 0.4008], ["O", "2i", 0.4503, 0.2442, 0.3841], ["N", "2i", 0.159, 0.3773, 0.5788], ["N", "2i", 0.4871, 0.4678, 0.7016], ["H", "2i", 0.0245, 0.6969, 0.8855], ["H", "2i", 0.0976, 0.0277, 0.1035], ["H", "2i", 0.0889, 0.1403, 0.7696], ["H", "2i", 0.2281, 0.495, 0.8052], ["H", "2i", 0.2466, 0.2057, 0.8882], ["H", "2i", 0.2417, 0.77, 0.1229], ["H", "2i", 0.2666, 0.332, 0.9832], ["H", "2i", 0.3326, 0.1366, 0.0431], ["H", "2i", 0.3682, 0.846, 0.9621], ["H", "2i", 0.3949, 0.0349, 0.6375], ["H", "2i", 0.4338, 0.6507, 0.0287], ["H", "2i", 0.426, 0.9079, 0.1679], ["H", "2i", 0.4337, 0.2859, 0.6577], ["S", "2i", 0.125, 0.4976, 0.2067]], "relaxed_in": "r²SCAN+rVV10", "starting_structure": "a measured one from the Crystallography Open Database"}, "ground_state": {"method": "r²SCAN+rVV10", "program": "dft", "energy_above_hull_meV_per_atom": 183, "magnetic_order": "ferromagnetic", "kind_of_order_is_decided_in_this_method": false}, "notes_on_the_results": {"notes": ["Every transition is moved up by 1.42 eV, which makes the least direct gap 3.06 eV, as in HSE06. That is also its band gap.", "The transition across r²SCAN+rVV10's least direct gap, at a point near k = (0.2, 0.12, 0.45), is forbidden or nearly so: its Kane energy 2|p|²/m is under 0.01 eV. The first transition at that point whose mean Kane energy is 1 eV or more lies 2.20 eV higher.", "Direct absorption that is under 1 per μm, but can still matter in a thick piece, begins at the least direct gap of 3.06 eV.", "Some polarisation reaches 1 per μm at 3.49 eV, but from 3.59 to 3.79 eV none does, and only at 4.46 eV do they all. The first polarisation lies at 6° from a and the last at 31° from c, 44° apart. In between, the strongest absorption falls back to 0.00 per μm, at 3.72 eV.", "Up to 10 eV, the mean ε₂, smoothed by 0.1 eV, has peaks of 2.5 at 4.2 eV, 2.7 at 5.5 eV and 3.1 at 6.8 eV.", "Sunlight (AM1.5G) offers 1.5 mA/cm² above the band gap of 3.06 eV, of which a film 500 nm thick on a mirror, with no reflection at its front, absorbs 0.3. With only the radiative loss of a perfect absorber with that gap, a film's efficiency would be 0.9%.", "A weaker band lies below the main absorption, and the onset at 1 per μm may be either's.", "The remaining notes are on the crystal's structure and ground state.", "The magnetic order is undecided, since the lowest states are too close to rank with confidence."]}, "run_times": {"this_property": ["HSE06 single point with band energies (68 atoms, 12 k-points, bands at 8 k-points, spin-polarised): 69 s on 32 vCPUs (AMD EPYC).", "r²SCAN+rVV10 single point with independent-particle optics (68 atoms, 60 k-points, 295 bands, k·p interpolation between the k-points, spin-polarised): 3.6 min on 16 vCPUs (AMD EPYC).", "r²SCAN+rVV10 single point with independent-particle optics (68 atoms, 60 k-points, 1 k-point for the optics, 89 empty bands, spin-polarised): 2.1 min on 16 vCPUs (AMD EPYC).", "Together these used 2.1 vCPU-hours."]}}